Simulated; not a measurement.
{"property": "capture of carriers at a defect's level", "host": "wurtzite AlN", "formula": "AlN", "space_group": "P6_3mc", "defect": "O on a site of N next to Si on a site of Al", "symbol": "O_N–Si_Al", "level": "(+1/0)", "series": ["Capture at the levels of O_N–Si_Al in wurtzite AlN", "Capture at the (+1/0) level of O_N in wurtzite AlN, alone and with a neighbouring defect", "Capture at the (+1/0) level of Si_Al in wurtzite AlN, alone and with a neighbouring defect"], "method": "Every value is calculated by DFT, and not measured, in our plane-wave PAW DFT code. Each is under its method's name: the screened hybrid HSE06; DD-r²SCAN, which is r²SCAN with a share of 1/ε∞ = 0.236 of unscreened exact exchange; the middle-range hybrid HISS; or plain r²SCAN, whose gap is too narrow. The cell has 160 sites, on r²SCAN's lattice, with one mean-value k-point and smooth cutoffs centred on 510 eV (HSE06 and HISS) and 540 eV (DD-r²SCAN and r²SCAN). Each charge's start came from a search of many sites, shapes and spins in r²SCAN and HSE06, on an earlier build. HSE06 relaxed those starts. To find two states that a downhill path joins, one charge's structure is then given the other charge and relaxed. Each method relaxed both states at those spins, and followed each along the line through the minima, with closed shells kept unpolarised. Lower electronic states were searched for at both minima's structures, and not at the other points. The points take a looser SCF tolerance than the default, which moved a test's energy by under 0.2 meV. Where the carrier leaves its orbital on the defect, the difference of the two curves is extended as a straight line. Levels have Kumagai and Oba's correction (Phys. Rev. B 89, 195205), and count from that method's own band edges. The ions beyond the cell are added, as a second vibration that a point charge displaces, to the relaxation energies, Huang–Rhys factors, light, barriers and cross-sections. Cross-sections follow Alkauskas, Yan and Van de Walle (Phys. Rev. B 90, 075202), on each method's anharmonic curves. All take HSE06's electron–phonon coupling with the bands within 26 meV of the edge, uncorrected for the cell's charge, and a point charge's Sommerfeld factor at HSE06's harmonic mean mass. That analysis is by our own code. There is no spin–orbit coupling, dispersion term, vibrational entropy or narrowing of the gap by vibrations.", "lab_check": {"result": "This kind missed most of the marks that were set before it was compared with measurements. Only its levels passed. The figures are HSE06's, mostly for Si, Ge and GaN, and no gate oxide or silicon nitride was checked.", "levels": "Passed in HSE06 and DD-r²SCAN, and missed in the other two. 55 of 57 were found, and missed by 0.13 eV on average (10% of the gap), and by up to 0.67. DD-r²SCAN's missed by 0.13, HISS's by 0.18 and r²SCAN's by 0.28. Differences within a host missed by 0.14 eV, which is 90% of their mean size, though those over 0.2 eV had the right sign in 93% of pairs. The only three in oxides (Ga₂O₃ and ZnO) were all about 0.4 eV too shallow (34 to 71% of their depth). HSE06's gaps of GaN and AlN are 8% too narrow, and the other hybrids' 5 to 16% too wide. Oxides' gaps may be further off.", "relaxation_energies": "Missed. 20 were too large by 0.17 eV on average (53% of the measured mean), as an offset and not a factor, and the other hybrids' were larger still. In GaN about 0.07 eV of that comes from how the measured ones are defined. Changes within a host were good to 28%, and those over 0.1 eV had the right sign in 96% of pairs. Ten phonon energies were 37% too low, largely as they leave out the ions beyond the cell.", "light": "Missed. All 16 energies were too low, by 0.45 eV on average (17%; DD-r²SCAN's missed by 12% and HISS's by 11%) and by up to 1.3 in ZnO, though changes over 0.2 eV within a host all had the right sign. Ten widths in GaN were within 11% on average, but their order was unreliable.", "cross_sections": "Missed badly. 30 of 44 got a value. The 16 that release under three times their relaxation energy were off by a median factor of 10, and by up to 10⁵. The other 14 were off by a median factor of about 6,000, and by up to 10¹⁰ or more, nearly all too low, as were all 7 at attractive centres.", "barriers": "Missed. The cross-sections' own had a value for only 11, which missed by 0.02 eV on average, or as much as their size. Of the 16 classical barriers on the curves, 8 were under 0.1 eV, and the rest were 0.12 to 2.3 eV. So a high barrier or a small cross-section here doesn't show that the real capture is slow."}, "known_error": "A random sample, of 69 levels of 25 defects, was repeated in HSE06 in a cell about twice as large, at one k-point. In gaps over 2 eV the levels moved by 0.3% of the gap on average, the relaxation energies by 1.5% of their mean and the barriers by 5% of theirs. In narrower gaps those were 1.3%, 7% and 27%, the last mostly in a few cases. Cross-sections typically moved under twofold, but at worst by over 10⁵ (in Ge). By the later, fuller set of those repeats, about one in nine distances between the minima, and one in seven Huang–Rhys factors, moved by 10% or more. Searching 26 crossings in all coordinates changed their barriers by about 20% of their mean, and lowered 5 by over 0.1 eV. In a small cell, VASP's HSE06 repeated 172 sums of the two relaxation energies to 0.3% of their mean in the wider gaps, and to 0.5% in the narrower. In one more it ended in another electronic state, and was 55% higher. A barrier that rests on an extended curve is rough. Searching 61 defects again, with three times the random moves, found a lower state at 7 of their 183 stable charges (4%).", "definitions": "Q is the mass-weighted distance along the straight line from the higher charge's minimum (x = 0) to the lower's (x = 1). A charge's relaxation energy is its energy at the other's structure above its own minimum. Its phonon energy is from the cell's curvature along Q about that minimum, and its Huang–Rhys factor counts the phonons in its relaxation. A barrier on the curves is the least classical energy at which the two states meet, with the carrier at its band's edge. Tunnelling or a crossing off the line can make a real activation energy far lower, and a repulsive centre's field adds to it. Marcus's is (released − λ)²/4λ, for the mean relaxation energy λ, where the two are within twofold. A capture is inverted if it releases more than the final charge's relaxation energy. Light's energies are vertical ones, between the level and that band's edge. They're given where they lie in the gap and both charges keep the carrier on the defect, and don't show that it glows. A width is at half height, for a Gaussian. It takes one vibration along the line for all those in the cell, and so is narrower than they would give wherever soft and stiff ones both take part. A cross-section is for direct capture by many phonons alone, into one final structure, and is the coefficient over √(3kT/m), with the density-of-states mass. It leaves out capture through excited or hydrogen-like states, other vibrations, Auger capture and light, so a real one can be far larger. The carrier is taken to be in its band, though many oxides trap holes by themselves. A host's atom between the sites, with an empty site beside it, has sometimes just swung aside by about 1 Å, with its bonds whole. A small v is a vacancy.", "notes_with_values_in_HSE06_unless_they_name_another_method": ["Some of these results are doubtful; see the notes after them."], "band_gap_eV": {"HSE06": 5.59, "DD-r²SCAN": 6.65, "HISS": 6.62, "r²SCAN": 4.91}, "level_above_valence_band_eV": {"HSE06": 3.62, "DD-r²SCAN": 4.29, "HISS": 4.24, "r²SCAN": 3.17}, "distance_between_the_minima_u½Å": {"HSE06": 2.01, "DD-r²SCAN": 1.98, "HISS": 1.97, "r²SCAN": 2.02}, "longest_move_of_an_atom_Å": {"HSE06": 0.35, "DD-r²SCAN": 0.34, "HISS": 0.34, "r²SCAN": 0.35}, "part_of_each_relaxation_energy_from_ions_beyond_the_cell_eV": 0.2, "states": [{"charge": 1, "net_spin_μB": 1, "structure_in_HSE06": "One O lies 0.52 Å from a 4-fold site of N, with 3 Al at 1.82 Å. One Si lies on a 4-fold site of Al, with 3 N at 1.78 Å. Those two atoms are 2.60 Å apart.", "relaxation_energy_eV": {"HSE06": 1.34, "DD-r²SCAN": 1.4, "HISS": 1.43, "r²SCAN": 1.33}, "phonon_energy_meV": {"HSE06": 49, "DD-r²SCAN": 51, "HISS": 52, "r²SCAN": 48}, "Huang_Rhys_factor": {"HSE06": 25.0, "DD-r²SCAN": 25.0, "HISS": 26.0, "r²SCAN": 25.0}}, {"charge": 0, "net_spin_μB": 0, "structure_in_HSE06": "One O lies 0.87 Å from a 4-fold site of N, with 3 Al at 1.77 to 1.81 Å. One Si lies on a 4-fold site of Al, with 3 N at 1.83 to 1.86 Å. Those two atoms are 2.80 Å apart.", "relaxation_energy_eV": {"HSE06": 1.27, "DD-r²SCAN": 1.33, "HISS": 1.37, "r²SCAN": 1.24}, "phonon_energy_meV": {"HSE06": 49, "DD-r²SCAN": 51, "HISS": 52, "r²SCAN": 49}, "Huang_Rhys_factor": {"HSE06": 23.0, "DD-r²SCAN": 24.0, "HISS": 24.0, "r²SCAN": 23.0}}], "electron_capture": {"reaction": "O_N–Si_Al(+1) + e⁻ → O_N–Si_Al(0)", "centre": "attractive", "energy_released_eV": {"HSE06": 1.97, "DD-r²SCAN": 2.36, "HISS": 2.38, "r²SCAN": 1.73}, "barrier_on_the_curves_eV": {"r²SCAN": 0.07}, "Marcus's_barrier_eV": {"HSE06": 0.09, "DD-r²SCAN": 0.18, "HISS": 0.17, "r²SCAN": 0.04}, "emitted_light_eV": {"HSE06": 0.7, "DD-r²SCAN": 1.03, "HISS": 1.01, "r²SCAN": 0.49}, "its_width_at_0_K_eV": {"DD-r²SCAN": 0.62, "HISS": 0.63}, "absorbed_light_that_frees_the_carrier_eV": {"HSE06": 3.31, "DD-r²SCAN": 3.75, "HISS": 3.81, "r²SCAN": 3.06}, "doubts_on_the_cross_section": "A value over 1.4e-13 cm² passes what s-wave scattering allows at 300 K, so it only shows that the capture is very fast.", "direct_multiphonon_cross_section_at_300_K_cm²": {"HSE06": 4.9e-14, "DD-r²SCAN": 3.3e-15, "HISS": 4.9e-15, "r²SCAN": 1.9e-13}, "its_range_among_the_hybrids_in_decades": 1.2, "in_HSE06": {"coupling_eV_per_u½Å": 0.12, "coupling_taken_at": "O_N–Si_Al(0)", "Sommerfeld_factor_at_300_K": 11.0, "coefficient_at_300_K_cm³_per_s": 1e-06, "cross_section_cm²": {"150 K": 6.7e-14, "450 K": 5e-14}, "its_activation_energy_near_300_K_eV": 0.0}}, "hole_capture": {"reaction": "O_N–Si_Al(0) + h⁺ → O_N–Si_Al(+1)", "centre": "neutral", "energy_released_eV": {"HSE06": 3.62, "DD-r²SCAN": 4.29, "HISS": 4.24, "r²SCAN": 3.17}, "Marcus's_barrier_eV": {"HSE06": 1.03, "DD-r²SCAN": 1.57, "HISS": 1.44, "r²SCAN": 0.69}, "emitted_light_eV": {"HSE06": 2.28, "DD-r²SCAN": 2.89, "HISS": 2.81, "r²SCAN": 1.84}, "its_width_at_0_K_eV": {"HSE06": 0.65, "DD-r²SCAN": 0.67, "HISS": 0.68, "r²SCAN": 0.64}, "absorbed_light_that_frees_the_carrier_eV": {"HSE06": 4.89, "DD-r²SCAN": 5.62, "HISS": 5.61, "r²SCAN": 4.42}, "direct_multiphonon_cross_section_at_300_K_cm²": {"HSE06": 3.9e-24, "DD-r²SCAN": "under 1e-24", "HISS": "under 1e-24", "r²SCAN": 1.8e-21}, "in_HSE06": {"coupling_eV_per_u½Å": 0.013, "coupling_taken_at": "O_N–Si_Al(+1)", "Sommerfeld_factor_at_300_K": 1.0, "coefficient_at_300_K_cm³_per_s": 3.6e-17, "cross_section_cm²": {"150 K": "under 1e-24", "450 K": 3.4e-23}, "its_activation_energy_near_300_K_eV": 0.11}}, "agreement_between_methods": {"the_level_lies": {"in the gap's upper half": "HSE06, DD-r²SCAN, HISS and r²SCAN"}, "the_lower_barrier_on_the_curves_is": {"the electron's": "HSE06, DD-r²SCAN, HISS and r²SCAN"}, "the_electron's_capture_is": {"inverted": "HSE06, DD-r²SCAN, HISS and r²SCAN"}, "the_hole's_capture_is": {"inverted": "HSE06, DD-r²SCAN, HISS and r²SCAN"}, "range_of_λ_among_the_hybrids_as_percent_of_its_mean": 7}, "atoms_in_HSE06": {"orbital_that_takes_the_carrier": "By Löwdin's projections at x = 0.5 and one k-point, which can make like atoms differ, it has 49% on Si1 (mostly p), 11% on O1 (mostly p) and 7% on N3 (mostly p), and 2% on the half of the atoms that is furthest from the defect.", "columns": "atom | place at x = 0, in Å from the defect's middle | move to x = 1, in Å | moments at x = 0 and 1, in μB | Bader charges likewise", "nearest_atoms": ["O1 | 1.05 -0.62 -0.45 | 0.25 -0.16 -0.19 | 0.14 0.00 | -1.75 -1.80", "Si1 | -1.05 0.62 0.45 | 0.16 -0.07 0.04 | 0.43 0.00 | 2.38 1.73", "N1 | -2.44 -0.30 -0.19 | 0.02 0.01 0.01 | 0.06 0.00 | -2.46 -2.46", "N2 | -0.97 2.27 -0.19 | 0.00 0.00 0.01 | 0.06 0.00 | -2.46 -2.46", "N3 | -0.99 0.57 2.23 | -0.05 0.03 0.08 | 0.08 0.00 | -2.47 -2.49", "Al1 | 0.71 -2.23 0.32 | 0.00 0.04 -0.01 | 0.02 0.00 | 2.50 2.49", "Al2 | 2.27 0.50 0.32 | -0.07 -0.02 -0.01 | 0.02 0.00 | 2.50 2.49", "Al3 | 0.71 -0.42 -2.23 | 0.02 -0.02 -0.05 | 0.01 0.00 | 2.50 2.50", "N4 | 3.81 -0.39 -0.25 | 0.02 0.02 0.02 | 0.00 0.00 | -2.48 -2.47", "Al4 | -2.52 -0.38 2.87 | -0.01 0.01 0.01 | 0.01 0.00 | 2.48 2.48"]}, "curves_in_HSE06": {"columns": "x | Q in u½Å | the cell's energy in eV above its own minimum, of O_N–Si_Al(+1) | of O_N–Si_Al(0). Brackets mark a point that the curve leaves out, as one charge's electrons are changing their state there or before it, and a dash one that wasn't obtained.", "points": ["-1.76 | -3.54 | 2.416 | (4.960)", "-1.16 | -2.33 | 1.330 | (3.677)", "-0.73 | -1.48 | 0.583 | 2.717", "-0.35 | -0.70 | 0.137 | 1.822", "0.00 | 0.00 | 0.000 | 1.070", "0.25 | 0.50 | 0.072 | 0.623", "0.50 | 1.01 | 0.288 | 0.285", "0.75 | 1.51 | 0.645 | 0.073", "1.00 | 2.01 | 1.141 | 0.000", "1.35 | 2.72 | 2.059 | 0.147", "1.70 | 3.43 | 3.246 | 0.606", "2.06 | 4.15 | 4.692 | 1.403", "2.44 | 4.91 | (6.373) | 2.598"]}, "host_crystal": {"primitive_cell_Å": ["3.1071 0.0000 0.0000", "-1.5536 2.6908 0.0000", "0.0000 0.0000 4.9789"], "supercell_matrix": [[-4, 0, 0], [1, -2, 2], [2, 5, 0]], "nearest_image_Å": 12.4, "means_over_directions_in_r²SCAN": {"optical_permittivity": 4.24, "static_permittivity": 8.23, "mean_longitudinal_optical_phonon_meV": 113}, "masses_of_one_band_and_valley_in_HSE06": {"electron": {"density_of_states": 0.3, "harmonic_mean": 0.3}, "hole": {"density_of_states": 1.6, "harmonic_mean": 0.64}}}, "notes_on_the_results": {"notes_with_values_in_HSE06_unless_they_name_another_method": ["O_N–Si_Al(+1) is never the lowest charge (a negative U), by at least 0.20 eV: +2 and 0 are equal at 3.82 eV from the valence band's edge."]}, "run_times": ["HSE06 relaxation and search for lower electronic states in our DFT code, 3 runs (160 atoms): 25 to 28 s each on one H100.", "HSE06 in our DFT code: both charges' relaxations, the points of both curves, and the searches for lower electronic states (160 atoms): 119 s on one H100.", "HSE06 relaxation of the perfect supercell, and band edges in the primitive cell, in our DFT code (160 atoms): 10 s on one H200.", "HSE06 electron–phonon couplings with the band edges in our DFT code (160 atoms): 102 s on one H100.", "DD-r²SCAN in our DFT code: both charges' relaxations, the points of both curves, and the searches for lower electronic states (160 atoms): 146 s on one H100.", "DD-r²SCAN relaxation of the perfect supercell, and band edges in the primitive cell, in our DFT code (160 atoms): 15 s on one H200.", "HISS in our DFT code: both charges' relaxations, the points of both curves, and the searches for lower electronic states (160 atoms): 164 s on one H100.", "HISS relaxation of the perfect supercell, and band edges in the primitive cell, in our DFT code (160 atoms): 26 s on one H200.", "r²SCAN in our DFT code: both charges' relaxations, the points of both curves, and the searches for lower electronic states (160 atoms): 417 s on 32 vCPUs (Intel Xeon 6975P-C).", "r²SCAN relaxation of the perfect supercell, and band edges in the primitive cell, in our DFT code (160 atoms): 20 s on one H200."]}